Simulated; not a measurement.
{"formula": "BaSrHfNbO6", "space_group": "F-43m", "property": "orbital make-up of the electronic states", "method": {"name": "r²SCAN, with Löwdin's projections of the states", "program": "our DFT code", "known_error": "In our tests on 61 crystals, our DFT code and VASP agreed within 0.05 eV on a centre and 1 point on a share nine times in ten, but another choice of orbitals often changes a share by 10 to 60% of itself, and typically moves a centre by 0.1 eV, or by 0.3 for an early metal's d and 0.7 for a metal's p."}, "notes": ["Our DFT code projects the states on free atoms' orbitals, made orthogonal by Löwdin's method, and our own script averages over energy, so counts and shares are approximate.", "A shell's centre is the mean energy of the middle 80% of its filled states, over all its element's atoms, and its marks are the means around their 10% and 90% points. Its count includes its share of the bonds, so a formally empty shell has one too.", "What a shell has below the lowest energy that is counted, as in the 2s bands of N, O and F, is left out, so its count can be short.", "Energies are from the Fermi level, and states are counted down to −12 eV, or −17 for Ba 5p. A shell may have gaps between its marks, so its centre is a mean and needn't be a level. Weight in a distant band can pull a mark far out, and the centre too.", "Densities of states are of both spins, and are converged to about 5%, except beside narrow peaks and in dips. Those at the Fermi level are averaged over about 0.1 eV, so beside a steep edge they take in its tail.", "The rest of the states lies in shells that aren't named, such as most elements' outer s, or in no orbital, as between the atoms. Most metals' empty p shells aren't projected on, so their neighbours' counts and shares take in part of that weight.", "The empty d shells of Ba and Sr are projected on for the shares, and not for the counts.", "The d shells of Ba and Sr are wide enough to take in part of the neighbours' states, so their weight at the Fermi level can be too high.", "These states are calculated without spin–orbit coupling, which would split Ba 5p and Hf 5d.", "The remaining notes are on the crystal's structure and ground state.", "Without a U, r²SCAN can turn an insulating oxide or halide with moments into a metal.", "r²SCAN can give a metal moments that are too large, or that the real one lacks, and can choose the wrong order."], "caution": "The crystal's structure or ground state is in some doubt; see the notes after the results.", "values": {"filled_shells": {"Ba 5p": {"electrons_per_atom": 5.9, "centre_eV": -14.25, "lower_mark_eV": -14.4, "upper_mark_eV": -12.7}, "Hf 5d": {"electrons_per_atom": 1.9, "centre_eV": -6.34, "lower_mark_eV": -7.9, "upper_mark_eV": -1.5}, "Nb 4d": {"electrons_per_atom": 2.8, "centre_eV": -5.92, "lower_mark_eV": -8.1, "upper_mark_eV": -0.2}, "O 2p": {"electrons_per_atom": 5.0, "centre_eV": -5.85, "lower_mark_eV": -7.7, "upper_mark_eV": -4.5}}, "states_at_the_fermi_level_per_eV_per_atom": 0.24, "mean_states_per_eV_per_atom_in_ranges_from_the_fermi_level": {"−1.5 to 0 eV": 0.067, "−0.3 to 0 eV": 0.23, "0 to 0.3 eV": 0.24, "0 to 1.5 eV": 0.33}, "shares_at_the_fermi_level_percent": {"Nb 4d": 63, "Hf 5d": 20, "O 2p": 10, "Ba 5d": 3, "Sr 4d": 2, "the rest": 2}, "states_at_the_fermi_level_per_eV_per_atom_of_its_element": {"Ba 5d": 0.064, "Sr 4d": 0.056, "Hf 5d": 0.47, "Nb 4d": 1.48, "O 2p": 0.04}}, "structure": {"cell": {"a": 8.217}, "sites": [["Ba", "4a", 0, 0, 0], ["Sr", "4b", 0.5, 0.5, 0.5], ["Hf", "4c", 0.25, 0.25, 0.25], ["Nb", "4d", 0.75, 0.75, 0.75], ["O", "24g", 0.5031, 0.25, 0.25]], "relaxed_in": "r²SCAN", "starting_structure": "a calculated one from the Materials Project"}, "ground_state": {"method": "r²SCAN", "program": "our DFT code", "energy_above_hull_meV_per_atom": 54, "magnetic_order": "antiferromagnetic", "kind_of_order_is_decided_in_this_method": false}, "notes_on_the_results": {"notes": ["Within 1.5 eV of the Fermi level the density of states, per eV and atom and averaged over about 0.1 eV, is highest (0.63) at +0.70 eV. It stays above half of that from +0.33 to +1.23 eV. Unaveraged, it is under 0.002, as in a gap or a very light band, from about −3.98 to −0.63 eV.", "The remaining notes are on the crystal's structure and ground state.", "The magnetic order is undecided, since the lowest states are too close to rank with confidence."]}, "run_times": {"this_property": ["Our DFT code, r²SCAN single point with density of states, 2 runs (20 atoms, 7×7×7 k-mesh, 13×13×13 k-mesh for the density of states, spin-polarised): 3.1 to 3.3 min each on 16 vCPUs (AMD EPYC).", "Of these, the runs added for the analysis of the shells (methods run: r²SCAN) used 52 vCPU-minutes.", "Of these, the runs added for the analysis of the Fermi level (methods run: r²SCAN) used 50 vCPU-minutes.", "A calculation may also rest on runs that weren't added for it."]}}